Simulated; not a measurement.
{"formula": "Sc6Sb2P", "space_group": "P-62m", "property": "magnetic ground state among collinear orders", "method": {"name": "r²SCAN", "program": "dft", "known_error": "On metals with no moment on V to Ni or in an f shell in our tests, it told rightly whether a magnet has a net moment or is an antiferromagnet in 4 of 7, gave moments to 7 of 18 that have no magnetic order, and made weak magnets' moments several times too large. Its competing phases and elements may have used any of our builds. Put on one zero, their energies agreed within 0.13 meV per atom in nine of ten, but about one magnetic run in fifty ended in another state."}, "notes": ["The moments are spins alone, and a site's is that within a sphere whose radius is about 0.4 of its atom's shortest bond.", "A label such as Sc1 counts that element's sites, in the structure's order.", "The values with spin–orbit coupling rest on a further run, with no atom moved and the spins started along c. All the others leave it out.", "The polarisation is averaged over about 0.1 eV."], "caution": "Some of these results are doubtful; see the notes after them.", "values": {"magnetic_order": "ferromagnetic", "kind_of_order_is_decided_in_this_method": false, "net_moment_μB_per_formula_unit": 2.05, "magnetisation_T": 0.12, "site_moments_μB": {"Sc1": [0.28, 0.17], "Sc2": [0.24, 0.02]}, "spin_polarisation_at_fermi_level_percent": 1, "with_spin_orbit": {"sizes_of_spin_moments_μB": {"Sc": {"from": 0.02, "to": 0.28}}, "net_spin_moment_μB_per_formula_unit": 2.11}, "without_it_on_the_same_k_points": {"sizes_of_spin_moments_μB": {"Sc": {"from": 0.02, "to": 0.28}}, "net_spin_moment_μB_per_formula_unit": 2.11}, "list_of_orders": [{"order": "parallel spins (0.2 μB on only half of the Sc)", "energy_meV_per_magnetic_atom": -2.4}, {"order": "parallel spins", "energy_meV_per_magnetic_atom": -2.1}, {"order": "another order (0.2 μB on only 1/6 of the Sc)", "energy_meV_per_magnetic_atom": -0.4}, {"order": "parallel spins (0.1 μB on Sc)", "energy_meV_per_magnetic_atom": 0}]}, "structure": {"cell": {"a": 7.556, "c": 3.918}, "sites": [["Sc", "3f", 0.2415, 0, 0], ["Sc", "3g", 0.606, 0, 0.5], ["Sb", "2c", "1/3", "2/3", 0], ["P", "1b", 0, 0, 0.5]], "relaxed_in": "r²SCAN", "starting_structure": "a calculated one from the Alexandria database"}, "ground_state": {"method": "r²SCAN", "program": "dft", "energy_above_hull_meV_per_atom": 27}, "notes_on_the_results": {"notes": ["By their coarse meshes of k-points, the list's energies can be several meV off.", "The magnetic order is undecided, since the lowest states are too close to rank with confidence. One of them has opposed spins and no net moment, and the values are for another. DFT often gives a metal weak moments that the real one lacks, so this one's may not be real.", "This is the lowest state found from 12 collinear starts. The list's distances and energies, per magnetic atom, are from rougher runs with fewer k-points, on the structure relaxed from parallel spins. With the two compared states relaxed and with the full k-points, the best other state lies 2.2 meV per magnetic atom higher. The list leaves out further states, from +0.3 up. The atoms that count as magnetic here are 5/6 of the Sc.", "In its magnetic order, a distortion shifts atoms by up to 0.02 Å, which is averaged out in the structure that is given."]}}